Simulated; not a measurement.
{"formula": "BaAuSbTe3", "space_group": "P2_1/m", "property": "refractive index and optical absorption", "method": {"name": "r²SCAN+rVV10 by independent particles, moved to HSE06's gap, without excitons, local fields, phonons or spin–orbit coupling", "program": "dft", "known_error": "In our tests on 54 crystals with direct gaps over 1.2 eV, it missed the refractive index measured below the gap by 3% on average, while Abbe numbers were about a quarter too high, and absorption near the edge was often only half the measured."}, "notes": ["If p, d or f levels of Au, Sb and Te form a band edge, spin–orbit coupling mixes them, which can brighten a weak or forbidden transition, though not one that parity forbids, and can shrink the spread between polarisations.", "Coordinates of k are in the reciprocal axes of the conventional cell.", "The remaining notes are on the crystal's structure and ground state.", "The ground state's two gaps alone don't show whether spin–orbit coupling has inverted the bands.", "Without spin–orbit coupling, a narrow gap in r²SCAN+rVV10 of a compound of Sb, Te, Hg or Tl can be too wide as well as too narrow.", "With spin–orbit coupling a gap in r²SCAN+rVV10 is usually too narrow, unless the bands are inverted, so it needn't be nearer the real one than the gap without."], "caution": "Some of these results are doubtful; see the notes after them.", "structure": {"cell": {"a": 9.136, "b": 4.484, "c": 9.882, "beta": 102.77}, "sites": [["Ba", "2e", 0.177, 0.25, 0.2611], ["Au", "2e", 0.0686, 0.25, 0.5811], ["Sb", "2e", 0.6643, 0.25, 0.1428], ["Te", "2e", 0.114, 0.25, 0.8793], ["Te", "2e", 0.5605, 0.25, 0.8323], ["Te", "2e", 0.7489, 0.25, 0.4644]], "relaxed_in": "r²SCAN+rVV10", "starting_structure": "a calculated one from the Alexandria database"}, "values": {"refractive_index_at_long_wavelengths": 3.69, "electronic_permittivity": 13.6, "refractive_index_at_589_nm": 4.96, "refractive_index_at_589_nm_by_polarisation": {"at 11° from a": 4.49, "along b": 4.83, "at 24° from c": 5.54}, "birefringence_at_long_wavelengths": 0.303, "birefringence_at_589_nm": 1.059, "abbe_number": null, "onset_of_direct_absorption_at_1_per_μm_eV": 1.34, "onset_above_band_gap_eV": 0.56, "onset_of_direct_absorption_at_10_per_μm_eV": 1.8, "direct_absorption_at_589_nm_per_μm": 22, "efficiency_of_an_ideal_solar_cell_0.5_μm_thick_by_direct_absorption_percent": 17.5}, "ground_state": {"method": "r²SCAN+rVV10", "program": "dft", "energy_above_hull_meV_per_atom": 65, "magnetic_order": "none"}, "notes_on_the_results": {"notes": ["Every transition is moved up by 0.32 eV, which makes the least direct gap 0.90 eV, as in HSE06. The band gap in HSE06 is 0.79 eV, and without phonons nothing is absorbed between the two.", "The transition across r²SCAN+rVV10's least direct gap, at the zone-boundary point k = (0.5, 0, 0), is weak: its Kane energy 2|p|²/m is 0.04 eV, as a mean over polarisations. The first transition at that point whose mean Kane energy is 1 eV or more lies 1.23 eV higher.", "Direct absorption that is under 1 per μm, but can still matter in a thick piece, begins at the least direct gap of 0.90 eV.", "Some polarisation reaches 1 per μm at 1.11 eV, and at 1.59 eV all of them do, a spread of 0.48 eV. The first polarisation lies along b and the last at 4° from c, 90° apart. In between, the strongest absorption falls back to 1.2 per μm, at 1.31 eV.", "Up to 8 eV, the mean ε₂, smoothed by 0.1 eV, has a peak of 22 at 3.1 eV.", "Light of 589 nm lies above the direct gap, so the index there is the real part of a complex one, which we haven't tested and which can change fast with the wavelength. The mean index doesn't rise from 656 nm to 486, where it is 4.74 and 4.49, so it has no Abbe number.", "Sunlight (AM1.5G) offers 55.3 mA/cm² above the band gap of 0.79 eV, of which a film 500 nm thick on a mirror, with no reflection at its front, absorbs 38.4 by direct transitions. With only the radiative loss of a perfect absorber with that gap, a film's efficiency would be 17.5%.", "Spin–orbit coupling, which is left out, narrows the least direct gap by 0.19 eV, and may move the onsets by as much.", "The onsets share the error of HSE06's gap. In our tests on 27 semiconductors to which it gave under 1 eV, HSE06 missed the measured gap by 0.2 eV on average."]}, "run_times": {"this_property": ["HSE06 single point with band energies (12 atoms, 48 k-points, bands at 2 k-points): 24 s on 32 vCPUs (AMD EPYC).", "r²SCAN+rVV10 single point with independent-particle optics (12 atoms, 80 k-points, 171 bands, k·p interpolation between the k-points): 42 s on 16 vCPUs (AMD EPYC).", "r²SCAN+rVV10 single point with independent-particle optics (12 atoms, 80 k-points, 1 k-point for the optics, 30 empty bands): 23 s on 16 vCPUs (AMD EPYC).", "Together these used 30 vCPU-minutes."]}}